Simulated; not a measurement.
{"formula": "MoFe2P12", "space_group": "Pbcn", "property": "band gap", "method": {"name": "HSE06, without phonons or spin–orbit coupling, but for the values that name the coupling", "program": "dft", "known_error": "In our tests on eight compounds of Cr, Fe, Co or Ni without moments, HSE06's gap was always wider than the measured one, by 0.5 to 2.3 eV, about as much as it lay above plain r²SCAN's."}, "notes": ["If this gap lies between the filled and the empty d levels of Fe, HSE06 may overstate it, since in pyrite it sets such levels over 1 eV farther apart than GW does (Zhang and Jiang, 2021, Front. Chem. 9, 747972).", "Coordinates of k are in the reciprocal axes of the conventional cell.", "The remaining notes are on the crystal's structure and ground state.", "r²SCAN puts the magnetic metals Cr, Fe and Co too low in energy beside many of their compounds, so one that has been made can seem unstable, most of all where that element is among its competing phases."], "structure": {"cell": {"a": 13.734, "b": 5.676, "c": 11.102}, "sites": [["Mo", "4c", 0, 0.1001, 0.25], ["Fe", "8d", 0.1505, 0.3961, 0.5417], ["P", "8d", 0.0081, 0.2461, 0.6012], ["P", "8d", 0.0872, 0.4381, 0.3559], ["P", "8d", 0.0917, 0.235, 0.0609], ["P", "8d", 0.1686, 0.016, 0.8044], ["P", "8d", 0.1893, 0.3807, 0.7295], ["P", "8d", 0.2025, 0.0315, 0.5002]], "relaxed_in": "r²SCAN", "starting_structure": "a measured one from the Crystallography Open Database"}, "values": {"band_gap_eV": 0.64, "gap_type": "indirect", "valence_top_at": "Γ", "conduction_bottom_at": "zone-boundary point k = (0.5, 0.5, 0)", "least_direct_gap_eV": 1.02, "least_direct_gap_at": "zone-boundary point k = (0.5, 0.5, 0)", "band_gap_with_spin_orbit_eV": 0.64}, "ground_state": {"method": "r²SCAN", "program": "dft", "energy_above_hull_meV_per_atom": 3, "band_gap_eV": 0.11, "magnetic_order": "none"}, "notes_on_the_results": {"notes": ["Spin–orbit coupling doesn't change the gap in r²SCAN on this structure, and so is taken not to change HSE06's."]}, "run_times": {"this_property": ["HSE06 single point with band energies (60 atoms, 8 k-points, bands at 4 k-points): 59 s on 32 vCPUs (AMD EPYC).", "r²SCAN+SOC single point with band energies (60 atoms, 16 k-points, with a search for the band edges over many further k-points): 91 s on 16 vCPUs (AMD EPYC).", "Together these used 56 vCPU-minutes.", "Of these, the runs added for a study of the band edges with spin–orbit coupling (methods run: r²SCAN+SOC) used 24 vCPU-minutes.", "A calculation may also rest on runs that weren't added for it."]}}